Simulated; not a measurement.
{"formula": "C14H28Al4B2Br14N4", "space_group": "P-1", "property": "orbital make-up of the electronic states", "method": {"name": "r²SCAN+rVV10, with Löwdin's projections of the states", "program": "our DFT code", "known_error": "In our tests on 61 crystals, our DFT code and VASP agreed within 0.05 eV on a centre and 1 point on a share nine times in ten, but another choice of orbitals often changes a share by 10 to 60% of itself, and typically moves a centre by 0.1 eV, or by 0.3 for an early metal's d and 0.7 for a metal's p."}, "notes": ["Our DFT code projects the states on free atoms' orbitals, made orthogonal by Löwdin's method, and our own script averages over energy, so counts and shares are approximate.", "A shell's centre is the mean energy of the middle 80% of its filled states, over all its element's atoms, and its marks are the means around their 10% and 90% points. Its count includes its share of the bonds, so a formally empty shell has one too.", "What a shell has below the lowest energy that is counted, as in the 2s bands of N, O and F, is left out, so its count can be short.", "Energies are from the valence-band top, and states are counted down to −12 eV. A shell may have gaps between its marks, so its centre is a mean and needn't be a level. Weight in a distant band can pull a mark far out, and the centre too.", "The shares of the highest filled and the lowest empty state are means over any states that are degenerate with them. Those within 0.3 eV can differ, since a flatter band nearby can outweigh that state.", "The rest of the states lies in shells that aren't named, such as most elements' outer s, or in no orbital, as between the atoms.", "These states are calculated without spin–orbit coupling, which would split Br 4p.", "The remaining notes are on the crystal's structure and ground state.", "In a crystal of molecules, the gap in r²SCAN+rVV10 was typically 35 to 45% narrower than by G₀W₀ in our tests."], "values": {"filled_shells": {"N 2p": {"electrons_per_atom": 2.9, "centre_eV": -5.69, "lower_mark_eV": -9.7, "upper_mark_eV": -1.6}, "H 1s": {"electrons_per_atom": 0.7, "centre_eV": -4.86, "lower_mark_eV": -8.3, "upper_mark_eV": -2.8}, "Al 3p": {"electrons_per_atom": 1.0, "centre_eV": -2.95, "lower_mark_eV": -3.9, "upper_mark_eV": -1.8}, "B 2p": {"electrons_per_atom": 2.2, "centre_eV": -4.87, "lower_mark_eV": -8.5, "upper_mark_eV": -2.5}, "C 2p": {"electrons_per_atom": 2.9, "centre_eV": -4.98, "lower_mark_eV": -8.3, "upper_mark_eV": -1.9}, "Br 4p": {"electrons_per_atom": 5.4, "centre_eV": -1.86, "lower_mark_eV": -3.9, "upper_mark_eV": -0.9}}, "shares_within_0.3_eV_of_the_valence_band_top_percent": {"C 2p": 80, "H 1s": 11, "Br 4p": 5, "N 2p": 3, "the rest": 1}, "shares_within_0.3_eV_of_the_conduction_band_bottom_percent": {"B 2p": 45, "N 2p": 25, "C 2p": 21, "H 1s": 5, "Br 4p": 1, "the rest": 3}, "shares_of_the_highest_filled_state_percent": {"C 2p": 78, "H 1s": 11, "Br 4p": 7, "N 2p": 3, "the rest": 1}, "shares_of_the_lowest_empty_state_percent": {"B 2p": 45, "N 2p": 25, "C 2p": 22, "H 1s": 5, "Br 4p": 1, "the rest": 3}}, "structure": {"cell": {"a": 9.431, "b": 9.327, "c": 11.432, "alpha": 97.22, "beta": 92.41, "gamma": 93.23}, "sites": [["N", "2i", 0.0004, 0.3667, 0.2156], ["N", "2i", 0.152, 0.2916, 0.3373], ["H", "2i", 0.06, 0.2977, 0.9719], ["H", "2i", 0.0663, 0.4032, 0.6127], ["H", "2i", 0.0721, 0.8294, 0.9928], ["H", "2i", 0.0816, 0.4361, 0.8131], ["H", "2i", 0.0919, 0.5583, 0.5034], ["H", "2i", 0.1066, 0.1239, 0.9955], ["H", "2i", 0.1208, 0.5822, 0.9279], ["H", "2i", 0.1734, 0.2029, 0.4962], ["H", "2i", 0.2117, 0.5766, 0.7956], ["H", "2i", 0.2549, 0.0166, 0.2682], ["H", "2i", 0.2591, 0.0471, 0.1191], ["H", "2i", 0.2648, 0.3756, 0.4952], ["H", "2i", 0.3313, 0.2204, 0.4178], ["H", "2i", 0.3795, 0.1469, 0.2244], ["Al", "2i", 0.2626, 0.9811, 0.7092], ["Al", "2i", 0.4777, 0.6506, 0.2055], ["B", "2i", 0.0058, 0.4976, 0.5765], ["C", "2i", 0.0387, 0.2104, 0.0253], ["C", "2i", 0.0502, 0.3869, 0.3297], ["C", "2i", 0.0694, 0.2593, 0.1522], ["C", "2i", 0.1103, 0.5516, 0.833], ["C", "2i", 0.1664, 0.212, 0.2296], ["C", "2i", 0.2348, 0.2715, 0.4436], ["C", "2i", 0.2704, 0.0997, 0.2099], ["Br", "2i", 0.0635, 0.1089, 0.7148], ["Br", "2i", 0.2388, 0.6647, 0.1716], ["Br", "2i", 0.2487, 0.8093, 0.5464], ["Br", "2i", 0.3304, 0.8966, 0.8796], ["Br", "2i", 0.3833, 0.3261, 0.9492], ["Br", "2i", 0.4619, 0.1305, 0.6531], ["Br", "2i", 0.4744, 0.532, 0.6862]], "relaxed_in": "r²SCAN+rVV10", "starting_structure": "a measured one from the Crystallography Open Database"}, "ground_state": {"method": "r²SCAN+rVV10", "program": "our DFT code", "energy_above_hull_meV_per_atom": 139, "magnetic_order": "none"}, "run_times": {"this_property": ["Our DFT code, r²SCAN+rVV10 single point with density of states (66 atoms, 3×3×3 k-mesh, 180-point k-mesh for the density of states): 3.2 min on 16 vCPUs (AMD EPYC)."]}}